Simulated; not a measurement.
{"formula": "Li2EuSiSe4", "space_group": "I-42m", "property": "Bader charges", "method": {"name": "r²SCAN, with Bader's analysis of the density", "program": "our DFT code", "known_error": "In our tests on over 100 crystals, our DFT code's and VASP's mean charges of an element differed by 0.01 e in the median, and by about 0.3 e at most, in perchlorates, where our DFT code's match a calculation with all the electrons."}, "notes": ["A Bader charge is not an oxidation state: in a salt it's usually smaller, and in an alloy it also counts how the atoms share the space.", "Our own script averages the atoms' charges, and gives any maximum of the density on a bond between two like atoms of a non-metal or metalloid to those atoms.", "The remaining notes are on the crystal's structure and ground state.", "r²SCAN can make the volume of a compound of divalent Eu 5% too small.", "r²SCAN puts europium's filled 4f states too high, so the real gap may be much wider than r²SCAN's.", "r²SCAN can choose the wrong magnetic order, or give one to a crystal that really has none."], "structure": {"cell": {"a": 6.841, "c": 7.947}, "sites": [["Li", "4d", 0, 0.5, 0.25], ["Eu", "2a", 0, 0, 0], ["Si", "2b", 0, 0, 0.5], ["Se", "8i", 0.1938, 0.1938, 0.3376]], "relaxed_in": "r²SCAN", "starting_structure": "a calculated one, made by putting other elements into a structure from the Materials Project or the Crystallography Open Database and relaxing it with the learned potential PET-OMat"}, "values": {"mean_charges_e": {"Li": 0.89, "Eu": 1.49, "Si": 2.27, "Se": -1.38}, "mean_basin_volumes_Å3": {"Li": 4.0, "Eu": 21.9, "Si": 7.9, "Se": 37.1}}, "ground_state": {"method": "r²SCAN", "program": "our DFT code", "energy_above_hull_meV_per_atom": 4, "magnetic_order": "antiferromagnetic"}, "run_times": {"this_property": ["Our DFT code, r²SCAN single point with Bader charges (16 atoms, 96 k-points, spin-polarised): 89 s on 4 vCPUs (Intel Xeon)."]}}